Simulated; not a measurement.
{"formula": "K2ZnSn2Se6", "space_group": "P4/ncc", "property": "relaxed structure and ground state", "method": {"name": "PBE+D3", "program": "dft", "in_general": "The crystal is relaxed with density functional theory in a plane-wave PAW code, using PBE+D3, with spin. That is PBE, a GGA functional, with the D3(BJ) correction for dispersion forces. DFT starts from a learned potential's guess (PET-MAD or PET-OMat) where that lies near the starting structure, and from the starting structure too where the guess goes far. A few collinear magnetic orders are tried wherever a moment survives, and the relaxation keeps the starting symmetry unless such an order lowers it. All this is at 0 K, for perfectly ordered crystals, without zero-point energy, spin–orbit coupling or a Hubbard U."}, "structure": {"origin_choice": 2, "cell": {"a": 8.119, "c": 19.542}, "sites": [["K", "4c", 0.25, 0.25, 0.0268], ["K", "4c", 0.25, 0.25, 0.3234], ["Zn", "4b", 0.75, 0.25, 0], ["Sn", "8e", 0.75, 0.25, 0.1611], ["Se", "8f", 0.0812, 0.9188, 0.25], ["Se", "16g", 0.0665, 0.5904, 0.0803]], "relaxed_in": "PBE+D3", "starting_structure": "a measured one from the Crystallography Open Database", "before_relaxation": {"space_group": "P4/ncc", "origin_choice": 2, "cell": {"a": 8.151, "c": 19.57}, "sites": [["K", "4c", 0.25, 0.25, 0.0252], ["K", "4c", 0.25, 0.25, 0.3234], ["Zn", "4b", 0.75, 0.25, 0], ["Sn", "8e", 0.75, 0.25, 0.1617], ["Se", "8f", 0.0853, 0.9147, 0.25], ["Se", "16g", 0.0711, 0.5924, 0.0815]]}}, "values": {"volume_Å3_per_atom": 29.27, "density_g_per_cm3": 4.41, "formation_energy_eV_per_atom": -0.712, "band_gap_eV": 1.45, "least_direct_gap_eV": 1.52, "magnetic_order": "none"}, "measured": ["Measured at an unlisted temperature: a = 8.151 Å and c = 19.570 Å (Zhou et al., Dalton Transactions, 2016; COD 7038846). The relaxed volume is 0.9% smaller. In the measured cell, the relaxed fractional coordinates put every atom within 0.05 Å of its measured place."], "notes_on_the_results": {"notes": ["Relaxed K₂ZnSn₂Se₆: space group P4/ncc, 44 atoms in the primitive cell, 29.27 Å³ per atom, 4.41 g/cm³", "Neighbours: K1 has 8 Se (4 at 3.31 and 4 at 3.56 Å). K2 has 8 Se (4 at 3.34 and 4 at 3.44 Å). Zn has 4 Se at 2.52 Å [ZnSe₄ tetrahedron, angles 103 to 113°]. Sn has 4 Se (2 at 2.53 and 2 at 2.60 Å) [SnSe₄ tetrahedron, angles 96 to 117°]. Se1 has 2 Sn at 2.60 Å (84° apart) and 2 K at 3.34 Å. Se2 has 1 Zn at 2.52 Å, 1 Sn at 2.53 Å (Zn–Se–Sn 77°) and 3 K (1 at 3.31, 1 at 3.44 and 1 at 3.56 Å). The shortest Zn–Sn distance is 3.15 Å, Sn–Sn 3.48 Å and K–K 3.97 Å.", "Formation energy: −0.712 eV per atom, from bcc K (space group Im-3m), hcp Zn (space group P6_3/mmc), white Sn (space group I4_1/amd; PBE+D3 puts this form 49 meV per atom lower than grey Sn) and trigonal Se (space group P3_121).", "Magnetism: no moments survive from a start with parallel spins.", "Band gap (PBE+D3): 1.45 eV, indirect, from a point near k = (0.23, 0.23, 0) to Γ. At their nearest, the two edges' k-points lie 0.25 Å⁻¹ apart. The least direct gap is 1.52 eV, at Γ. Here k is in the reciprocal axes of the conventional cell."]}, "run_times": {"this_calculation": ["The learned potential PET-MAD, first guess at the structure, which DFT may not use (44 atoms): 12 s on 4 vCPUs (Intel Xeon).", "PBE+D3 single point, 2 runs (44 atoms): 38 s (32 k-points) and 71 s (8 k-points, spin-polarised) on 4 vCPUs (AMD EPYC).", "PBE+D3 relaxation (44 atoms, 8 k-points, 6 steps): 16 s on 16 vCPUs (AMD EPYC).", "PBE+D3 single point with band energies, 2 runs (44 atoms, 8 k-points): 27 s (bands at 34 k-points) and 57 s (bands at 47 k-points) on 16 vCPUs (Intel Xeon).", "s-dftd3, D3 dispersion energies at several volumes (44 atoms): 1 s on 4 vCPUs (AMD EPYC).", "Together these used 35 vCPU-minutes."]}}